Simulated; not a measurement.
{"formula": "Mg2Ni5Si4", "space_group": "Fmmm", "property": "orbital make-up of the electronic states", "method": {"name": "r²SCAN, with Löwdin's projections of the states", "program": "our DFT code", "known_error": "In our tests on 61 crystals, our DFT code and VASP agreed within 0.05 eV on a centre and 1 point on a share nine times in ten, but another choice of orbitals often changes a share by 10 to 60% of itself, and typically moves a centre by 0.1 eV, or by 0.3 for an early metal's d and 0.7 for a metal's p."}, "notes": ["Our DFT code projects the states on free atoms' orbitals, made orthogonal by Löwdin's method, and our own script averages over energy, so counts and shares are approximate.", "A shell's centre is the mean energy of the middle 80% of its filled states, over all its element's atoms, and its marks are the means around their 10% and 90% points. Its count includes its share of the bonds, so a formally empty shell has one too.", "Energies are from the Fermi level, and states are counted down to −12 eV, or −17 for Si 3p. A shell may have gaps between its marks, so its centre is a mean and needn't be a level. Weight in a distant band can pull a mark far out, and the centre too.", "Densities of states are of both spins, and are converged to about 5%, except beside narrow peaks and in dips. Those at the Fermi level are averaged over about 0.1 eV, so beside a steep edge they take in its tail.", "The rest of the states lies in shells that aren't named, such as most elements' outer s, or in no orbital, as between the atoms. Most metals' empty p shells aren't projected on, so their neighbours' counts and shares take in part of that weight."], "structure": {"cell": {"a": 4.971, "b": 8.461, "c": 14.211}, "sites": [["Mg", "8i", 0, 0, 0.387], ["Ni", "4a", 0, 0, 0], ["Ni", "8e", 0.25, 0.25, 0], ["Ni", "8f", 0.25, 0.25, 0.25], ["Si", "16m", 0, 0.1633, 0.1284]], "relaxed_in": "r²SCAN", "starting_structure": "a calculated one from the Alexandria database"}, "values": {"filled_shells": {"Ni 3d": {"electrons_per_atom": 8.9, "centre_eV": -2.61, "lower_mark_eV": -4.5, "upper_mark_eV": -1.3}, "Si 3p": {"electrons_per_atom": 3.2, "centre_eV": -4.46, "lower_mark_eV": -8.0, "upper_mark_eV": -1.2}}, "states_at_the_fermi_level_per_eV_per_atom": 0.39, "mean_states_per_eV_per_atom_in_ranges_from_the_fermi_level": {"−1.5 to 0 eV": 0.54, "−0.3 to 0 eV": 0.36, "0 to 0.3 eV": 0.46, "0 to 1.5 eV": 0.35}, "shares_at_the_fermi_level_percent": {"Ni 3d": 49, "Si 3p": 30, "the rest": 21}, "states_at_the_fermi_level_per_eV_per_atom_of_its_element": {"Ni 3d": 0.42, "Si 3p": 0.33}}, "ground_state": {"method": "r²SCAN", "program": "our DFT code", "energy_above_hull_meV_per_atom": 91, "magnetic_order": "none"}, "notes_on_the_results": {"notes": ["Within 1.5 eV of the Fermi level the density of states, per eV and atom and averaged over about 0.1 eV, is highest (1.28) at −1.45 eV. Within 1.5 eV of the Fermi level it is lowest (0.28) at the upper end of that range."]}, "run_times": {"this_property": ["Our DFT code, r²SCAN single point with density of states (11 atoms, 9×9×9 k-mesh, 16×16×16 k-mesh for the density of states): 26 s on 16 vCPUs (AMD EPYC)."]}}